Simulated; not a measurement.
{"formula": "LaPd6Cu6", "space_group": "Immm", "property": "orbital make-up of the electronic states", "method": {"name": "r²SCAN, with Löwdin's projections of the states", "program": "our DFT code", "known_error": "In our tests on 61 crystals, our DFT code and VASP agreed within 0.05 eV on a centre and 1 point on a share nine times in ten, but another choice of orbitals often changes a share by 10 to 60% of itself, and typically moves a centre by 0.1 eV, or by 0.3 for an early metal's d and 0.7 for a metal's p."}, "notes": ["Our DFT code projects the states on free atoms' orbitals, made orthogonal by Löwdin's method, and our own script averages over energy, so counts and shares are approximate.", "A shell's centre is the mean energy of the middle 80% of its filled states, over all its element's atoms, and its marks are the means around their 10% and 90% points. Its count includes its share of the bonds, so a formally empty shell has one too.", "Energies are from the Fermi level, and states are counted down to −12 eV, or −17 for La 5d. A shell may have gaps between its marks, so its centre is a mean and needn't be a level. Weight in a distant band can pull a mark far out, and the centre too.", "Densities of states are of both spins, and are converged to about 5%, except beside narrow peaks and in dips. Those at the Fermi level are averaged over about 0.1 eV, so beside a steep edge they take in its tail.", "The d shell of La is wide enough to take in part of the neighbours' states, so its weight in the filled states and at the Fermi level can be too high.", "The f shell of La is empty in the free atom, so its count is mixed in from other states, and its weight in the filled states and at the Fermi level depends much on the projection."], "caution": "Some of these results are doubtful; see the notes after them.", "values": {"filled_shells": {"La 5d": {"electrons_per_atom": 2.1, "centre_eV": -3.19, "lower_mark_eV": -5.4, "upper_mark_eV": -0.8}, "La 4f": {"electrons_per_atom": 0.2, "centre_eV": -2.39, "lower_mark_eV": -4.3, "upper_mark_eV": -0.8}, "Pd 4d": {"electrons_per_atom": 9.4, "centre_eV": -2.73, "lower_mark_eV": -4.6, "upper_mark_eV": -1.0}, "Cu 3d": {"electrons_per_atom": 9.8, "centre_eV": -2.67, "lower_mark_eV": -4.1, "upper_mark_eV": -1.3}}, "states_at_the_fermi_level_per_eV_per_atom": 0.3, "mean_states_per_eV_per_atom_in_ranges_from_the_fermi_level": {"−1.5 to 0 eV": 1.3, "−0.3 to 0 eV": 0.29, "0 to 0.3 eV": 0.32, "0 to 1.5 eV": 0.33}, "shares_at_the_fermi_level_percent": {"Pd 4d": 32, "Cu 3d": 15, "La 5d": 8, "La 4f": 1, "the rest": 44}, "states_at_the_fermi_level_per_eV_per_atom_of_its_element": {"La 5d": 0.31, "La 4f": 0.037, "Pd 4d": 0.21, "Cu 3d": 0.098}}, "structure": {"cell": {"a": 4.982, "b": 8.616, "c": 8.84}, "sites": [["La", "2a", 0, 0, 0], ["Pd", "4g", 0, 0.3446, 0], ["Pd", "4h", 0, 0.3022, 0.5], ["Pd", "4i", 0, 0, 0.348], ["Cu", "4j", 0.5, 0, 0.239], ["Cu", "8k", 0.25, 0.25, 0.25]], "relaxed_in": "r²SCAN", "starting_structure": "a calculated one from the Alexandria database"}, "ground_state": {"method": "r²SCAN", "program": "our DFT code", "energy_above_hull_meV_per_atom": 0, "magnetic_order": "none"}, "notes_on_the_results": {"notes": ["Within 1.5 eV of the Fermi level the density of states, per eV and atom and averaged over about 0.1 eV, is highest (2.64) at −1.30 eV. Within 1.5 eV of the Fermi level it is lowest (0.27) at −0.30 eV.", "The rest of the states lies in shells that aren't named, such as most elements' outer s, or in no orbital, as between the atoms. At the Fermi level it is so large that the named shells are a poor description. Most metals' empty p shells aren't projected on, so their neighbours' counts and shares take in part of that weight."]}, "run_times": {"this_property": ["Our DFT code, r²SCAN single point with density of states (13 atoms, 8×8×8 k-mesh, 15×15×15 k-mesh for the density of states): 1.8 min on 16 vCPUs (Intel Xeon)."]}}